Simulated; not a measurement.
{"series": "Wet etching by HF, with 3 further water molecules: Si–OSiH₃, with OSiH₃ or H on the centre", "what_changes": "the number of H groups on the centre", "about": "These values are gathered from the members' own records, and the series may have further members that aren't given here. A pair of members is compared in the methods that have both. The methods disagree on it if two put it in opposite orders, each by more than any stated margin, and it's otherwise too close to tell if one is within that margin. Signs are counted likewise. A percentage is null where the mean size is within the margin. Agreement between methods doesn't show that they're right.", "quantities": [{"quantity": "the free-energy barrier at 25 °C, in kJ/mol, as the largest rise from the separate reactants, their complex or an intermediate", "methods_and_checks": ["Each cluster is a free molecule, whose name gives the bond that breaks after a dash, or as atoms 1 and 2 of its SMILES, and one step's rate isn't a film's etch rate. The functionals' values are def2-TZVPD single points by PySCF 2.15.1, in SMD water unless another continuum is named, on B3LYP-D4's structures, which a learned potential proposed, and with B3LYP-D4's vibrations. Any CCSD(T) is Psi4 1.11's DLPNO, with MP2's correction to the basis limit and ωB97M-V's solvation. The separate reactants are the cluster alone, and the etchant with its waters, each at 1 mol/L but for water, which is pure. Every method's barrier is along the path whose top is the lowest found by ωB97M-V, though it may start from a minimum beside that path, and every method's highest free energy is on that same path, which needn't be the lowest by the other methods. These calculations missed their check against measurements. ωB97M-V's barriers are 13 kJ/mol (17%) off on average for molecules in water, and order 49 of 53 clearly different pairs rightly, but its differences are about as far off as the measured ones are large. Against films' etch rates it's 27 kJ/mol (30%) off for Si, Ge and their compounds, and 44 (54%) too low for metals' oxides. It orders only 24 of 35 clear pairs of films rightly, and wrongly makes nitride faster than silica in dilute HF, and Ge slower than Si in H₂O₂."], "members": [{"member": "Si(OSiH₃)₃–OSiH₃", "note": "Associative.", "ωB97M-V": 65.1, "PBE0-D3(BJ)": 71.8, "r²SCAN-D4": 60.2, "LC-ωPBE-D3(BJ)": 68.8, "ωB97M-V in C-PCM": 77.7}, {"member": "SiH(OSiH₃)₂–OSiH₃", "note": "Associative.", "ωB97M-V": 59.9, "PBE0-D3(BJ)": 63.5, "r²SCAN-D4": 53.8, "LC-ωPBE-D3(BJ)": 61.9, "ωB97M-V in C-PCM": 70.8}, {"member": "SiH₂(OSiH₃)–OSiH₃", "note": "Associative.", "ωB97M-V": 50.9, "PBE0-D3(BJ)": 50.4, "r²SCAN-D4": 42.1, "LC-ωPBE-D3(BJ)": 50.9, "CCSD(T)": 65.8, "ωB97M-V in C-PCM": 63.1}, {"member": "SiH₃–OSiH₃", "note": "Associative.", "ωB97M-V": 52.5, "PBE0-D3(BJ)": 51.0, "r²SCAN-D4": 45.7, "LC-ωPBE-D3(BJ)": 52.1, "CCSD(T)": 64.6, "ωB97M-V in C-PCM": 62.7}], "agreement": {"margin": 4.0, "all methods": {"on_each_member's_sign": {"agree": 4, "disagree": 0}, "on_each_pair's_order": {"agree": 5, "disagree": 0, "too_close_to_tell": 1}}, "PBE0-D3(BJ) against ωB97M-V": {"on_each_member's_sign": {"agree": 4, "disagree": 0}, "on_each_pair's_order": {"agree": 5, "disagree": 0, "too_close_to_tell": 1}, "mean_difference": 2.08, "mean_absolute_difference_as_percent_of_the_mean_size": 5.4, "mean_absolute_difference_in_changes_between_members_as_percent_of_their_mean_size": 57.4}, "r²SCAN-D4 against ωB97M-V": {"on_each_member's_sign": {"agree": 4, "disagree": 0}, "on_each_pair's_order": {"agree": 5, "disagree": 0, "too_close_to_tell": 1}, "mean_difference": -6.65, "mean_absolute_difference_as_percent_of_the_mean_size": 11.6, "mean_absolute_difference_in_changes_between_members_as_percent_of_their_mean_size": 24.8}, "LC-ωPBE-D3(BJ) against ωB97M-V": {"on_each_member's_sign": {"agree": 4, "disagree": 0}, "on_each_pair's_order": {"agree": 5, "disagree": 0, "too_close_to_tell": 1}, "mean_difference": 1.33, "mean_absolute_difference_as_percent_of_the_mean_size": 2.7, "mean_absolute_difference_in_changes_between_members_as_percent_of_their_mean_size": 28.6}, "ωB97M-V in C-PCM against ωB97M-V": {"on_each_member's_sign": {"agree": 4, "disagree": 0}, "on_each_pair's_order": {"agree": 5, "disagree": 0, "too_close_to_tell": 1}, "mean_difference": 11.5, "mean_absolute_difference_as_percent_of_the_mean_size": 20.1, "mean_absolute_difference_in_changes_between_members_as_percent_of_their_mean_size": 17.0}, "CCSD(T) against ωB97M-V": {"on_each_member's_sign": {"agree": 2, "disagree": 0}, "on_each_pair's_order": {"agree": 0, "disagree": 0, "too_close_to_tell": 1}, "mean_difference": 13.5, "mean_absolute_difference_as_percent_of_the_mean_size": 26.1, "mean_absolute_difference_in_changes_between_members_as_percent_of_their_mean_size": null}}}, {"quantity": "the path's highest free energy above the separate reactants at 25 °C, in kJ/mol", "methods_and_checks": ["Each cluster is a free molecule, whose name gives the bond that breaks after a dash, or as atoms 1 and 2 of its SMILES, and one step's rate isn't a film's etch rate. The functionals' values are def2-TZVPD single points by PySCF 2.15.1, in SMD water unless another continuum is named, on B3LYP-D4's structures, which a learned potential proposed, and with B3LYP-D4's vibrations. Any CCSD(T) is Psi4 1.11's DLPNO, with MP2's correction to the basis limit and ωB97M-V's solvation. The separate reactants are the cluster alone, and the etchant with its waters, each at 1 mol/L but for water, which is pure. Every method's barrier is along the path whose top is the lowest found by ωB97M-V, though it may start from a minimum beside that path, and every method's highest free energy is on that same path, which needn't be the lowest by the other methods. These calculations missed their check against measurements. ωB97M-V's barriers are 13 kJ/mol (17%) off on average for molecules in water, and order 49 of 53 clearly different pairs rightly, but its differences are about as far off as the measured ones are large. Against films' etch rates it's 27 kJ/mol (30%) off for Si, Ge and their compounds, and 44 (54%) too low for metals' oxides. It orders only 24 of 35 clear pairs of films rightly, and wrongly makes nitride faster than silica in dilute HF, and Ge slower than Si in H₂O₂."], "members": [{"member": "Si(OSiH₃)₃–OSiH₃", "ωB97M-V": 65.1, "PBE0-D3(BJ)": 71.8, "r²SCAN-D4": 60.2, "LC-ωPBE-D3(BJ)": 68.8, "ωB97M-V in C-PCM": 77.7}, {"member": "SiH(OSiH₃)₂–OSiH₃", "ωB97M-V": 59.9, "PBE0-D3(BJ)": 63.5, "r²SCAN-D4": 53.8, "LC-ωPBE-D3(BJ)": 61.9, "ωB97M-V in C-PCM": 70.8}, {"member": "SiH₂(OSiH₃)–OSiH₃", "ωB97M-V": 50.9, "PBE0-D3(BJ)": 50.4, "r²SCAN-D4": 42.1, "LC-ωPBE-D3(BJ)": 50.9, "CCSD(T)": 65.8, "ωB97M-V in C-PCM": 63.1}, {"member": "SiH₃–OSiH₃", "ωB97M-V": 52.5, "PBE0-D3(BJ)": 51.0, "r²SCAN-D4": 45.7, "LC-ωPBE-D3(BJ)": 52.1, "CCSD(T)": 64.6, "ωB97M-V in C-PCM": 62.7}], "agreement": {"margin": 4.0, "all methods": {"on_each_member's_sign": {"agree": 4, "disagree": 0}, "on_each_pair's_order": {"agree": 5, "disagree": 0, "too_close_to_tell": 1}}, "PBE0-D3(BJ) against ωB97M-V": {"on_each_member's_sign": {"agree": 4, "disagree": 0}, "on_each_pair's_order": {"agree": 5, "disagree": 0, "too_close_to_tell": 1}, "mean_difference": 2.08, "mean_absolute_difference_as_percent_of_the_mean_size": 5.4, "mean_absolute_difference_in_changes_between_members_as_percent_of_their_mean_size": 57.4}, "r²SCAN-D4 against ωB97M-V": {"on_each_member's_sign": {"agree": 4, "disagree": 0}, "on_each_pair's_order": {"agree": 5, "disagree": 0, "too_close_to_tell": 1}, "mean_difference": -6.65, "mean_absolute_difference_as_percent_of_the_mean_size": 11.6, "mean_absolute_difference_in_changes_between_members_as_percent_of_their_mean_size": 24.8}, "LC-ωPBE-D3(BJ) against ωB97M-V": {"on_each_member's_sign": {"agree": 4, "disagree": 0}, "on_each_pair's_order": {"agree": 5, "disagree": 0, "too_close_to_tell": 1}, "mean_difference": 1.33, "mean_absolute_difference_as_percent_of_the_mean_size": 2.7, "mean_absolute_difference_in_changes_between_members_as_percent_of_their_mean_size": 28.6}, "ωB97M-V in C-PCM against ωB97M-V": {"on_each_member's_sign": {"agree": 4, "disagree": 0}, "on_each_pair's_order": {"agree": 5, "disagree": 0, "too_close_to_tell": 1}, "mean_difference": 11.5, "mean_absolute_difference_as_percent_of_the_mean_size": 20.1, "mean_absolute_difference_in_changes_between_members_as_percent_of_their_mean_size": 17.0}, "CCSD(T) against ωB97M-V": {"on_each_member's_sign": {"agree": 2, "disagree": 0}, "on_each_pair's_order": {"agree": 0, "disagree": 0, "too_close_to_tell": 1}, "mean_difference": 13.5, "mean_absolute_difference_as_percent_of_the_mean_size": 26.1, "mean_absolute_difference_in_changes_between_members_as_percent_of_their_mean_size": null}}}, {"quantity": "the free energy of the whole reaction with the neutral reagent, between separate molecules with no explicit water at 25 °C, in kJ/mol", "methods_and_checks": ["Each cluster is a free molecule, whose name gives the bond that breaks after a dash, or as atoms 1 and 2 of its SMILES, and one step's rate isn't a film's etch rate. The functionals' values are def2-TZVPD single points by PySCF 2.15.1, in SMD water unless another continuum is named, on B3LYP-D4's structures, which a learned potential proposed, and with B3LYP-D4's vibrations. Any CCSD(T) is Psi4 1.11's DLPNO, with MP2's correction to the basis limit and ωB97M-V's solvation. The separate reactants are the cluster alone, and the etchant with its waters, each at 1 mol/L but for water, which is pure.", "Against eight measured equilibria, ωB97M-V's net reactions are 28 kJ/mol (109%) too favourable for the four in which HF replaces a borate's OH, and 6 (47%) off on average for the rest.", "Against the NBS tables (Wagman et al., J. Phys. Chem. Ref. Data 11, Suppl. 2, 1982), ωB97M-V in SMD hydrates a lone HF 14 kJ/mol (43%) too weakly, and a water 4 kJ/mol (16%) too strongly, which by itself makes the side with HF too high."], "members": [{"member": "Si(OSiH₃)₃–OSiH₃", "ωB97M-V": -24.6, "PBE0-D3(BJ)": -21.9, "r²SCAN-D4": -27.3, "LC-ωPBE-D3(BJ)": -19.9, "CCSD(T)": -23.9, "ωB97M-V in C-PCM": -21.8}, {"member": "SiH(OSiH₃)₂–OSiH₃", "ωB97M-V": -27.5, "PBE0-D3(BJ)": -24.4, "r²SCAN-D4": -30.1, "LC-ωPBE-D3(BJ)": -22.9, "CCSD(T)": -25.9, "ωB97M-V in C-PCM": -24.7}, {"member": "SiH₂(OSiH₃)–OSiH₃", "ωB97M-V": -27.2, "PBE0-D3(BJ)": -24.4, "r²SCAN-D4": -29.2, "LC-ωPBE-D3(BJ)": -23.3, "CCSD(T)": -25.1, "ωB97M-V in C-PCM": -24.3}, {"member": "SiH₃–OSiH₃", "ωB97M-V": -26.1, "PBE0-D3(BJ)": -23.7, "r²SCAN-D4": -27.6, "LC-ωPBE-D3(BJ)": -23.4, "CCSD(T)": -24.0, "ωB97M-V in C-PCM": -22.6}], "agreement": {"margin": 4.0, "all methods": {"on_each_member's_sign": {"agree": 4, "disagree": 0}, "on_each_pair's_order": {"agree": 0, "disagree": 0, "too_close_to_tell": 6}}, "PBE0-D3(BJ) against ωB97M-V": {"on_each_member's_sign": {"agree": 4, "disagree": 0}, "on_each_pair's_order": {"agree": 0, "disagree": 0, "too_close_to_tell": 6}, "mean_difference": 2.75, "mean_absolute_difference_as_percent_of_the_mean_size": 10.4, "mean_absolute_difference_in_changes_between_members_as_percent_of_their_mean_size": null}, "r²SCAN-D4 against ωB97M-V": {"on_each_member's_sign": {"agree": 4, "disagree": 0}, "on_each_pair's_order": {"agree": 0, "disagree": 0, "too_close_to_tell": 6}, "mean_difference": -2.2, "mean_absolute_difference_as_percent_of_the_mean_size": 8.3, "mean_absolute_difference_in_changes_between_members_as_percent_of_their_mean_size": null}, "LC-ωPBE-D3(BJ) against ωB97M-V": {"on_each_member's_sign": {"agree": 4, "disagree": 0}, "on_each_pair's_order": {"agree": 0, "disagree": 0, "too_close_to_tell": 6}, "mean_difference": 3.98, "mean_absolute_difference_as_percent_of_the_mean_size": 15.1, "mean_absolute_difference_in_changes_between_members_as_percent_of_their_mean_size": null}, "CCSD(T) against ωB97M-V": {"on_each_member's_sign": {"agree": 4, "disagree": 0}, "on_each_pair's_order": {"agree": 0, "disagree": 0, "too_close_to_tell": 6}, "mean_difference": 1.63, "mean_absolute_difference_as_percent_of_the_mean_size": 6.2, "mean_absolute_difference_in_changes_between_members_as_percent_of_their_mean_size": null}, "ωB97M-V in C-PCM against ωB97M-V": {"on_each_member's_sign": {"agree": 4, "disagree": 0}, "on_each_pair's_order": {"agree": 0, "disagree": 0, "too_close_to_tell": 6}, "mean_difference": 3.0, "mean_absolute_difference_as_percent_of_the_mean_size": 11.4, "mean_absolute_difference_in_changes_between_members_as_percent_of_their_mean_size": null}}}]}